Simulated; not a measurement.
{"material": "HfO2 with Ce on 12.5% of the cation sites, as a (111) film at 0% biaxial strain", "series": ["HfO2 with n Ce on cation sites, in a cell of 32 formula units, as a (111) film at 0% strain: the number n changes", "Fluorite oxides with 4 Ce on cation sites, in a cell of 32 formula units, as a (111) film at 0% strain: the host changes", "HfO2 with 4 X on cation sites, in a cell of 32 formula units, as a (111) film at 0% strain: the element X changes", "HfO2 with 4 Ce on cation sites, in a cell of 32 formula units, as a (111) film: the strain changes"], "method": "Plane-wave PAW DFT in our DFT code, with static nuclei, in a neutral periodic cell of 32 formula units, Hf28Ce4O64. Structures were searched with the learned potential PET-MAD, which also proposed the steps, and relaxed on r²SCAN+rVV10's forces at the k-point (¼, ¼, ¼). Values in r²SCAN, PBEsol and LDA are each relaxed again in that functional, on its own lattice, and HSE06's are single points on the r²SCAN+rVV10 structures. Energies, gaps and charges are taken on four k-points that include Γ, after a search for lower electronic states, which also tries spin in the main method, and in the others if the gap is narrow. A gap is between the last filled and the first empty level there, a defect's included. The smooth cutoff is centred at 570 eV, or 510 eV in HSE06. The film is a bulk cell with no surfaces, whose plane is held at this strain from the same composition's stress-free polar phase (positive is tensile). It can stretch and shear out of that plane. The polar phase's long axis is a, its polar and spacer layers alternate along b, and its polar axis is c. Space groups are those of the pure oxides. The starting state was tested for a plateau by relaxing its atoms further, towards 0.001 eV/Å, and then its cell if they moved, and any fall of over 0.5 meV per formula unit was kept. The reversed states and any minimum on a route weren't tested so. The cations are in one fixed quasi-random arrangement. Coordinations are Hoppe's effective ones, with their weighted bond lengths. The dopants' and vacancies' sites aren't searched again in the reversed state, so it can differ in energy. Uniform reversal is a climbing elastic band on which the rows of anions along c are held in step, as is the ions' net shift along a and b. The atoms are otherwise free. A barrier is its top over the starting state. That top wasn't tested for a second unstable direction, so a lower way may lie beside it. The polarisation is half the charge that a reversal moves along c, by Berry phases. Those phases, and the images' and the reversed state's energies, are at (¼, ¼, ¼). The steepest slope is the field along c at which the band's own path would run downhill throughout. Nothing is relaxed in a field, so it only estimates the intrinsic coercive field. Real films switch by nuclei and moving walls, at lower fields. The free path holds no atoms, and its barrier depends on the cell's size. It was searched with PET-MAD, on which its way between the saddles rests. The other methods have only the saddle that is highest in the main one.", "known_errors": ["The checks against measurements give mean differences, for r²SCAN+rVV10 unless another method is named. Our marks were set beforehand. A value's is in brackets, and changes between compositions or stresses have to be within 50% of their size, with 80% going the right way.", "The polarisation by the tetragonal route, against spontaneous ones inferred from Y-doped HfO2 films: 12% off on 3 values (mark 20%). This met our marks.", "That polarisation, against √3 times the remanent one of (111) HfO2 films with Ce, Y or Zr: 2.1 times as large on 5 values (mark 20%); the changes are 46% off; 2 of 2 go the right way. This missed our marks. A remanent value counts only the part of a film that is polar and switches.", "The steepest slope of a uniform reversal's energy against its polarisation, on the route where it's least, against the coercive fields along c of (111) HfO2 films with Ce, Y or Zr: 7.7 times as large on 5 values (mark 50%). This missed our marks. Films switch by nuclei and moving walls.", "Barriers have no measured values. Other dopants weren't checked, nor the effects of vacancies or strain.", "VASP's r²SCAN+rVV10 differs by 4% on 22 barriers (of 74 meV per formula unit on average).", "In undoped crystals, on 24 barriers (of 106 meV per formula unit on average), the differences from the RPA are 5% for r²SCAN+rVV10, 7% for r²SCAN, 5% for PBEsol, 9% for LDA and 12% for HSE06.", "The free path is searched twice, the second time harder, and the lower sound one is kept. ", "Our DFT code warns that the Berry phases' mesh is coarse, but 2×2×4 k-points changed 15 polarisations by 0.3% at most.", "Another quasi-random arrangement of the dopants changed 48 uniform barriers by 11% on average, and 37 meV per formula unit at most."], "starting_state": {"r²SCAN+rVV10": {"a_b_c_A": [5.268, 5.077, 5.11], "angles_deg": [89.9, 90.0, 90.0], "volume_per_cation_site_A3": 34.18, "by_element": {"Ce": {"coordination": 6.7, "bond_A": 2.268, "bader_charge_e": 2.41}, "Hf": {"coordination": 6.8, "bond_A": 2.136, "bader_charge_e": 2.73}, "O": {"coordination": 3.4, "bond_A": 2.147, "bader_charge_e": -1.35}}, "mean_anion_shifts_from_fluorite_A": {"tetragonal_along_a": 0.341, "polar_along_c": 0.267, "antipolar_along_c": 0.272}, "mean_stress_in_the_plane_GPa": 0.4}, "gap_eV": {"r²SCAN+rVV10": 2.3, "HSE06": 3.88}}, "uniform_reversal": {"by the tetragonal structure": {"motion": "The threefold oxygens go back through their fluorite sites, and the same layers end polar.", "barrier_meV_per_formula_unit": {"r²SCAN+rVV10": 61.3, "r²SCAN": 62.0, "PBEsol": 54.3, "LDA": 50.3, "HSE06": 57.9}, "polarisation_uC_per_cm2": {"r²SCAN+rVV10": 48.8, "r²SCAN": 46.8, "PBEsol": 48.7, "LDA": 50.6}, "steepest_slope_as_a_field_there_and_back_MV_per_cm": {"r²SCAN+rVV10": [14.7, 14.0], "r²SCAN": [14.8, 14.0], "PBEsol": [13.8, 13.1], "LDA": [13.2, 12.5]}, "reversed_state's_energy_meV_per_formula_unit": {"r²SCAN+rVV10": 3.5, "r²SCAN": 3.5, "PBEsol": 3.3, "LDA": 3.7}, "r²SCAN+rVV10": {"band": "It began as a straight one by the undistorted tetragonal structure, since a band by way of the relaxed tetragonal minimum was higher.", "polarisation_normal_to_the_film_uC_per_cm2": 28.4, "anions'_mean_travel_against_the_cations_A": 0.54, "effective_charge_of_an_anion_over_that_travel_e": -1.93, "images": {"charge_switched_uC_per_cm2": [0.0, 6.3, 12.5, 18.9, 25.8, 32.5, 49.8, 64.8, 71.6, 78.6, 85.2, 91.4, 97.7], "energy_meV_per_formula_unit": [0.0, 7.0, 24.1, 43.6, 56.8, 60.2, 57.7, 61.2, 58.3, 45.6, 26.8, 10.3, 3.5], "largest_force_left_eV_per_A": 0.03}}, "top": {"r²SCAN+rVV10": {"a_b_c_A": [5.245, 5.094, 5.097], "angles_deg": [89.9, 90.4, 90.1], "volume_per_cation_site_A3": 34.05, "by_element": {"Ce": {"coordination": 7.3, "bond_A": 2.286, "bader_charge_e": 2.41}, "Hf": {"coordination": 6.4, "bond_A": 2.133, "bader_charge_e": 2.73}, "O": {"coordination": 3.2, "bond_A": 2.148, "bader_charge_e": -1.35}}, "mean_anion_shifts_from_fluorite_A": {"tetragonal_along_a": 0.276, "polar_along_c": -0.082, "antipolar_along_c": -0.054}, "mean_stress_in_the_plane_GPa": -0.1}, "gap_eV": {"r²SCAN+rVV10": 2.53, "HSE06": 4.05}}}, "with the layers changing roles": {"motion": "The spacer layers turn polar as the polar ones turn into spacers. Halfway is the Pbcn structure, or the tetragonal one where the antipolar shift vanishes.", "barrier_meV_per_formula_unit": {"r²SCAN+rVV10": 75.7, "r²SCAN": 55.1, "PBEsol": 69.9, "HSE06": 48.7}, "HSE06_along_the_band": {"about": "The r²SCAN+rVV10 top is image 6, where the start is 0. HSE06 was run on each inner image whose r²SCAN+rVV10 energy over the start is positive and exceeds 80% of HSE06's at that top, and its highest counts as its top. Its own path wasn't relaxed.", "energy_by_image_meV_per_formula_unit": {"3": 36.2, "4": 43.1, "5": 46.2, "6": 48.7, "7": 47.4, "8": 44.1, "9": 37.5, "10": 27.4}}, "another_way": "In r²SCAN+rVV10 this band keeps an antipolar shift halfway, as the Pbcn structure does. A second band to the same state, begun by the tetragonal structure, has a barrier of 60.5 meV per formula unit. So this route's other values aren't for the lowest way to that state.", "polarisation_uC_per_cm2": {"r²SCAN+rVV10": 48.6, "r²SCAN": 46.6, "PBEsol": 48.5, "LDA": 50.4}, "steepest_slope_as_a_field_there_and_back_MV_per_cm": {"r²SCAN+rVV10": [13.9, 13.3], "r²SCAN": [11.8, 11.4], "PBEsol": [13.4, 12.9]}, "reversed_state's_energy_meV_per_formula_unit": {"r²SCAN+rVV10": 6.3, "r²SCAN": 6.2, "PBEsol": 5.6, "LDA": 6.1}, "no_field": "In LDA the band takes another way, or is too irregular for one.", "antipolar_shift_near_halfway_A": {"r²SCAN+rVV10": 0.22, "r²SCAN": 0.27, "PBEsol": 0.22, "LDA": 0.0}, "r²SCAN+rVV10": {"polarisation_normal_to_the_film_uC_per_cm2": 28.3, "anions'_mean_travel_against_the_cations_A": 0.537, "effective_charge_of_an_anion_over_that_travel_e": -1.93, "images": {"charge_switched_uC_per_cm2": [0.0, 7.8, 16.2, 24.4, 32.2, 39.5, 48.1, 54.5, 62.4, 71.5, 80.4, 89.2, 97.2], "energy_meV_per_formula_unit": [0.0, 11.2, 35.5, 55.3, 67.2, 73.5, 75.9, 74.6, 68.2, 57.2, 41.4, 17.3, 6.3], "largest_force_left_eV_per_A": 0.06}}, "top": {"r²SCAN+rVV10": {"a_b_c_A": [5.43, 5.049, 5.178], "angles_deg": [89.4, 87.5, 88.5], "volume_per_cation_site_A3": 35.44, "by_element": {"Ce": {"coordination": 6.5, "bond_A": 2.266, "bader_charge_e": 2.42}, "Hf": {"coordination": 5.9, "bond_A": 2.102, "bader_charge_e": 2.73}, "O": {"coordination": 3.0, "bond_A": 2.118, "bader_charge_e": -1.35}}, "mean_anion_shifts_from_fluorite_A": {"tetragonal_along_a": 0.392, "polar_along_c": 0.001, "antipolar_along_c": 0.224}, "mean_stress_in_the_plane_GPa": 0.6}, "gap_eV": {"r²SCAN+rVV10": 2.42, "HSE06": 4.01}}}, "across the cation planes": {"motion": "The threefold oxygens go on through a plane of cations, by the Pbcm structure. That moves charge the opposite way to the other two routes.", "barrier_meV_per_formula_unit": {"r²SCAN+rVV10": 164.7, "r²SCAN": 176.6, "PBEsol": 166.6, "LDA": 166.0, "HSE06": 192.2}, "polarisation_uC_per_cm2": {"r²SCAN+rVV10": 71.2, "r²SCAN": 72.6, "PBEsol": 71.5, "LDA": 71.6}, "steepest_slope_as_a_field_there_and_back_MV_per_cm": {"r²SCAN+rVV10": [16.4, 16.2], "r²SCAN": [17.0, 17.0], "PBEsol": [16.8, 16.8], "LDA": [17.9, 17.8]}, "reversed_state's_energy_meV_per_formula_unit": {"r²SCAN+rVV10": -0.3, "r²SCAN": -0.2, "PBEsol": -0.3, "LDA": -0.3}, "r²SCAN+rVV10": {"polarisation_normal_to_the_film_uC_per_cm2": 41.5, "anions'_mean_travel_against_the_cations_A": 0.741, "effective_charge_of_an_anion_over_that_travel_e": -2.05, "images": {"charge_switched_uC_per_cm2": [0.0, 7.5, 17.8, 32.7, 50.6, 71.1, 91.2, 109.0, 123.8, 134.6, 142.5], "energy_meV_per_formula_unit": [0.0, 8.8, 38.3, 89.8, 141.9, 164.4, 142.4, 92.3, 41.2, 9.6, -0.3], "largest_force_left_eV_per_A": 0.06}}, "top": {"r²SCAN+rVV10": {"a_b_c_A": [5.299, 5.028, 5.039], "angles_deg": [91.3, 90.4, 90.2], "volume_per_cation_site_A3": 33.56, "by_element": {"Ce": {"coordination": 6.6, "bond_A": 2.275, "bader_charge_e": 2.4}, "Hf": {"coordination": 6.1, "bond_A": 2.116, "bader_charge_e": 2.72}, "O": {"coordination": 3.0, "bond_A": 2.118, "bader_charge_e": -1.34}}, "mean_anion_shifts_from_fluorite_A": {"tetragonal_along_a": 0.368, "polar_along_c": 0.628, "antipolar_along_c": 0.628}, "mean_stress_in_the_plane_GPa": 1.3}, "gap_eV": {"r²SCAN+rVV10": 2.22, "HSE06": 3.79}}}}, "easiest_uniform_route": {"r²SCAN+rVV10": "with the layers changing roles or by the tetragonal structure (within 2 meV)", "r²SCAN": "with the layers changing roles", "note": "r²SCAN+rVV10 counts the second band with the layers changing roles. The other methods have only the first bands."}, "lowest_free_path_found": {"search": "PET-MAD relaxed 14 paths, towards 3 reversed states. The one that was kept, by its r²SCAN+rVV10 top, began as the route by the tetragonal structure, taken as a moving front. It has 2 high summits in PET-MAD, of which r²SCAN+rVV10 refined 1. No path began from the second, lower band with the layers changing roles, which might have led to a lower one.", "barrier_meV_per_formula_unit": {"r²SCAN+rVV10": 56.1, "r²SCAN": 55.6, "PBEsol": 49.4, "LDA": 46.0, "HSE06": 52.2}, "r²SCAN+rVV10": {"barrier_eV_per_cell": 1.8, "barrier_over_the_lowest_uniform_one": 0.93, "rows_of_oxygen_at_the_top": {"under a fifth of the way": 1, "on their way": 7, "over four fifths of the way": 0}}, "top": {"r²SCAN+rVV10": {"a_b_c_A": [5.241, 5.106, 5.113], "angles_deg": [89.5, 90.3, 90.0], "volume_per_cation_site_A3": 34.2, "by_element": {"Ce": {"coordination": 7.5, "bond_A": 2.3, "bader_charge_e": 2.42}, "Hf": {"coordination": 6.4, "bond_A": 2.131, "bader_charge_e": 2.73}, "O": {"coordination": 3.2, "bond_A": 2.148, "bader_charge_e": -1.35}}, "mean_anion_shifts_from_fluorite_A": {"tetragonal_along_a": 0.28, "polar_along_c": 0.074, "antipolar_along_c": 0.061}, "mean_stress_in_the_plane_GPa": 0.6}, "gap_eV": {"r²SCAN+rVV10": 2.43, "HSE06": 3.94}}}, "changes": {"from": "HfO2 with Ce on 12.5% of the cation sites, stress-free", "the barrier to uniform reversal by the tetragonal structure, in meV per formula unit": {"r²SCAN+rVV10": 0.8, "r²SCAN": 0.7, "PBEsol": 0.9, "LDA": 1.3, "HSE06": 1.4, "methods_agree_on_the_sign": "too close to tell"}, "the barrier to uniform reversal with the layers changing roles, in meV per formula unit": "Not compared, as the two cases' bands pass by different structures halfway.", "the barrier to uniform reversal across the cation planes, in meV per formula unit": {"r²SCAN+rVV10": 2.9, "r²SCAN": 2.2, "PBEsol": 2.8, "LDA": 4.3, "HSE06": 0.9, "methods_agree_on_the_sign": "too close to tell"}, "the barrier on the lowest free path found, in meV per formula unit": {"r²SCAN+rVV10": -1.7, "PBEsol": -1.5, "LDA": 0.1, "HSE06": -2.0, "methods_agree_on_the_sign": "too close to tell among these, but there is no value in r²SCAN", "note": "The other case's record lists a doubt on this. The two paths differ in kind, as only one has its rows in step at its top."}, "the polarisation that reverses by the tetragonal structure, in μC/cm²": {"r²SCAN+rVV10": -0.1, "r²SCAN": -0.1, "PBEsol": -0.1, "LDA": -0.1, "methods_agree_on_the_sign": "too close to tell"}, "the polarisation that reverses across the cation planes, in μC/cm²": {"r²SCAN+rVV10": 0.0, "r²SCAN": 0.1, "PBEsol": 0.1, "LDA": 0.0, "methods_agree_on_the_sign": "too close to tell"}}, "r²SCAN+rVV10_structure_at_the_top_by_the_tetragonal_structure": {"cell_A": [[10.49, 0.042, -0.016], [-0.054, 10.188, -0.016], [-0.054, 0.042, 10.194]], "fractional_positions": {"Ce": "0.9946 0.0001 0.0199; 0.2506 0.4990 0.2653; 0.4993 0.4977 0.5175; 0.4991 0.7538 0.7708", "Hf": "0.9972 0.0016 0.5265; 0.0033 0.2490 0.2789; 0.0031 0.2548 0.7722; 0.9927 0.5064 0.0238; 0.9954 0.5013 0.5256; 0.0039 0.7503 0.2760; 0.0038 0.7435 0.7717; 0.2539 0.9954 0.2743; 0.2556 0.0067 0.7748; 0.2421 0.2449 0.0221; 0.2439 0.2427 0.5213; 0.2541 0.4982 0.7724; 0.2474 0.7531 0.0214; 0.2413 0.7448 0.5286; 0.5006 0.0027 0.0245; 0.4953 0.0075 0.5203; 0.5054 0.2418 0.2678; 0.5042 0.2496 0.7739; 0.5001 0.4994 0.0221; 0.5026 0.7535 0.2706; 0.7578 0.0040 0.2756; 0.7539 0.0023 0.7687; 0.7454 0.2491 0.0266; 0.7493 0.2505 0.5251; 0.7562 0.5049 0.2740; 0.7542 0.4999 0.7752; 0.7431 0.7457 0.0227; 0.7477 0.7513 0.5193", "O": "0.1503 0.1266 0.1530; 0.0986 0.1178 0.3964; 0.1494 0.1158 0.6428; 0.1082 0.1276 0.8894; 0.0909 0.3700 0.1381; 0.1444 0.3631 0.3956; 0.0949 0.3688 0.6400; 0.1590 0.3693 0.8890; 0.1399 0.6289 0.1383; 0.0994 0.6244 0.4010; 0.1421 0.6170 0.6476; 0.0990 0.6198 0.8941; 0.1035 0.8700 0.1476; 0.1600 0.8671 0.3909; 0.0913 0.8626 0.6352; 0.1516 0.8696 0.8855; 0.3985 0.1250 0.1450; 0.3487 0.1262 0.3976; 0.4007 0.1269 0.6477; 0.3517 0.1423 0.8915; 0.3506 0.3787 0.1157; 0.3985 0.3688 0.3761; 0.3412 0.3730 0.6355; 0.4169 0.3984 0.8687; 0.4025 0.6298 0.1411; 0.3562 0.6428 0.3943; 0.3810 0.6261 0.6455; 0.3454 0.6306 0.8988; 0.3467 0.8771 0.1423; 0.4130 0.8907 0.3819; 0.3420 0.8837 0.6368; 0.3929 0.8939 0.8958; 0.6476 0.1150 0.1452; 0.6024 0.1207 0.3942; 0.6507 0.1218 0.6435; 0.5992 0.1234 0.8969; 0.5938 0.3605 0.1344; 0.6555 0.3683 0.3856; 0.6060 0.3637 0.6435; 0.6597 0.3685 0.8894; 0.6500 0.6151 0.1434; 0.6102 0.6270 0.3884; 0.6527 0.6234 0.6458; 0.6083 0.6187 0.9002; 0.5918 0.8602 0.1269; 0.6613 0.8663 0.3761; 0.5999 0.8735 0.6238; 0.6538 0.8767 0.8883; 0.8907 0.1414 0.1494; 0.8513 0.1326 0.3971; 0.9018 0.1350 0.6439; 0.8478 0.1343 0.8904; 0.8402 0.3919 0.1309; 0.9027 0.3851 0.3858; 0.8479 0.3857 0.6363; 0.9090 0.3856 0.8843; 0.8975 0.6352 0.1459; 0.8544 0.6331 0.3943; 0.8969 0.6336 0.6428; 0.8515 0.6280 0.8967; 0.8406 0.8815 0.1378; 0.9107 0.8879 0.3825; 0.8421 0.8917 0.6260; 0.8960 0.8763 0.8740"}}, "notes_on_the_results": {"doubts": ["In LDA the band with the layers changing roles settled on another way than in r²SCAN+rVV10, so its top (49.1 meV per formula unit) isn't counted as this route's barrier."]}, "run_times": ["tighter r²SCAN+rVV10 relaxations of the phases in our DFT code, 6 runs (96 atoms): 81 to 124 s each on 8 vCPUs (AMD EPYC 9755, Intel Xeon).", "one route's r²SCAN+rVV10 relaxations and elastic bands in our DFT code, with starts and steps from PET-MAD, 5 runs (96 atoms): 808 to 1,832 s each on 8 vCPUs (AMD EPYC 9755).", "a search for paths with PET-MAD, and its r²SCAN+rVV10 saddles in our DFT code, 2 runs (96 atoms): 669 to 2,024 s each on 16 vCPUs (AMD EPYC 9755, Intel Xeon 6975P-C).", "r²SCAN+rVV10 single points in our DFT code, with a search for lower electronic states and Bader charges (96 atoms): 3,021 s on 8 vCPUs (AMD EPYC 9755).", "the phases, bands and saddle relaxed again in r²SCAN, in our DFT code, with steps from PET-MAD (96 atoms): 2,900 s on 8 vCPUs (AMD EPYC 9755).", "tighter r²SCAN relaxations of the phases in our DFT code (96 atoms): 352 s on 8 vCPUs (AMD EPYC 9755).", "r²SCAN single points in our DFT code, with a search for lower electronic states (96 atoms): 1,125 s on 8 vCPUs (AMD EPYC 9755).", "the phases, bands and saddle relaxed again in PBEsol, in our DFT code, with steps from PET-MAD (96 atoms): 2,151 s on 8 vCPUs (AMD EPYC 9755).", "tighter PBEsol relaxations of the phases in our DFT code (96 atoms): 323 s on 8 vCPUs (AMD EPYC 9755).", "PBEsol single points in our DFT code, with a search for lower electronic states (96 atoms): 1,269 s on 8 vCPUs (AMD EPYC 9755).", "the phases, bands and saddle relaxed again in LDA, in our DFT code, with steps from PET-MAD (96 atoms): 3,111 s on 8 vCPUs (AMD EPYC 9755).", "tighter LDA relaxations of the phases in our DFT code (96 atoms): 288 s on 8 vCPUs (AMD EPYC 9755).", "LDA single points in our DFT code, with a search for lower electronic states (96 atoms): 793 s on 8 vCPUs (AMD EPYC 9755).", "HSE06 single points in our DFT code, with a search for lower electronic states, 2 runs (96 atoms): 107 to 115 s each on one H100.", "r²SCAN+rVV10 single points in our DFT code, with a search for lower electronic states and Berry phases (96 atoms): 3,827 s on 8 vCPUs (AMD EPYC 9755).", "r²SCAN single points in our DFT code, with a search for lower electronic states and Berry phases (96 atoms): 5,166 s on 8 vCPUs (AMD EPYC 9755).", "PBEsol single points in our DFT code, with a search for lower electronic states and Berry phases (96 atoms): 2,119 s on 8 vCPUs (AMD EPYC 9755).", "LDA single points in our DFT code, with a search for lower electronic states and Berry phases (96 atoms): 1,782 s on 8 vCPUs (AMD EPYC 9755).", "r²SCAN+rVV10 single points in our DFT code, with a search for lower electronic states (96 atoms): 239 s on 8 vCPUs (AMD EPYC 9755)."]}